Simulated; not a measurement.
{"formula": "C4H2N4S4", "space_group": "C2/c", "property": "relaxed structure and formation energy", "method": {"name": "r²SCAN+rVV10", "program": "dft", "known_error": "On molecular and organic crystals with hydrogen in our tests, none with a Hubbard U, it put 14 formation energies 0.1 eV per atom below their measured enthalpies, and made volumes 5% too small, on average. Its competing phases and elements may have used any of our builds. Put on one zero, their energies agreed within 0.13 meV per atom in nine of ten, but about one magnetic run in fifty ended in another state."}, "notes": ["A learned potential took the relaxation's first steps, and DFT finished it. No distortion of lower symmetry was looked for, except any that an order of spins or orbitals brings, so the crystal may be unstable against one.", "The hull is built from a list of measured and predicted phases of these elements, in the same method. Most of those were relaxed by a learned potential and then loosely by DFT, which in a few left the potential's cell as it was.", "The cohesive energy is relative to free atoms, and not to free molecules.", "An organic compound can lie far above the hull and still keep, since its bonds change only over high barriers.", "A label such as C1 counts that element's sites, in the structure's order.", "The formation energy is relative to graphite, H₂ molecules, N₂ molecules and orthorhombic S₈.", "In a crystal of molecules, the gap in r²SCAN+rVV10 was typically 35 to 45% narrower than by G₀W₀ in our tests."], "structure": {"cell": {"a": 9.534, "b": 4.785, "c": 17.586, "beta": 100.13}, "sites": [["C", "8f", 0.0366, 0.0658, 0.1517], ["C", "8f", 0.062, 0.2815, 0.9364], ["H", "8f", 0.1238, 0.4394, 0.9717], ["N", "8f", 0.0705, 0.2283, 0.5597], ["N", "8f", 0.1285, 0.0283, 0.611], ["S", "8f", 0.085, 0.3272, 0.2221], ["S", "8f", 0.1299, 0.0854, 0.8697]], "relaxed_in": "r²SCAN+rVV10", "before_relaxation": {"source": "a measured one from the Crystallography Open Database", "space_group": "C2/c", "cell": {"a": 9.706, "b": 4.898, "c": 18.008, "beta": 100.07}, "sites": [["C", "8f", 0.0352, 0.0452, 0.1531], ["C", "8f", 0.0611, 0.2877, 0.9345], ["H", "8f", 0.1142, 0.4153, 0.9653], ["N", "8f", 0.068, 0.2391, 0.5615], ["N", "8f", 0.1259, 0.0425, 0.6136], ["S", "8f", 0.0833, 0.2997, 0.2225], ["S", "8f", 0.1282, 0.101, 0.8684]]}}, "values": {"formation_energy_eV_per_atom": 0.267, "energy_above_hull_meV_per_atom": 359, "cohesive_energy_eV_per_atom": 4.52, "band_gap_eV": 3.43, "gap_is_direct": false, "least_direct_gap_eV": 3.45, "density_g_per_cm3": 1.97, "volume_Å3_per_atom": 14.1, "magnetic_order": "none", "dimensions_of_bonding": 0, "is_polar": false, "nearest_neighbours_Å": {"C–H": 1.08, "C–N": 1.3, "C–S": 1.71}, "neighbours": {"C1": "1 N at 1.31 Å and 2 S at 1.73 and 1.76 Å", "C2": "1 H at 1.08 Å, 1 N at 1.30 Å and 1 S at 1.71 Å (N–C–S 115°)", "H": "1 C at 1.08 Å", "N1 and N2": "1 C at 1.30 to 1.31 Å and 1 N at 1.36 Å (C–N–N 112 to 113°)", "S1": "1 C at 1.76 Å and 1 S at 2.04 Å (C–S–S 102°)", "S2": "2 C at 1.71 and 1.73 Å (86° apart)"}, "lowest_mixture_of_other_formulas": [{"formula": "C", "share_of_atoms": 0.286}, {"formula": "(NH4)2S5", "space_group": "P2_1/c", "share_of_atoms": 0.268, "formation_energy_eV_per_atom": -0.3, "structure_is_from": "the Materials Project"}, {"formula": "N2", "space_group": "P4_2/mnm", "share_of_atoms": 0.25, "formation_energy_eV_per_atom": -0.047, "structure_is_from": "the Materials Project"}, {"formula": "S", "share_of_atoms": 0.196}], "energy_above_that_mixture_meV_per_atom": 359}, "measured": ["The calculation began from the structure of COD 2223555 (doi:10.1107/S1600536809036782).", "Measured: volume 15.05 Å³/atom (291 K, diffraction)."], "notes_on_the_results": {"notes": ["Its volume ends 6% smaller than in the measured structure from which it began. The calculation leaves out thermal and zero-point expansion.", "The strongest bonds, judged by their lengths, form separate C₄H₂N₄S₄ groups, and the shortest contact between those is H–N at 2.34 Å. Between atoms other than H it is N–S at 3.10 Å.", "No moments survive from a start with parallel spins.", "The band gap is indirect, from Γ to the zone-boundary point k = (0.5, 0.5, −0.5). The least direct gap lies at the zone-boundary point k = (0.5, 0.5, −0.5). Here k is in the reciprocal axes of the conventional cell."]}, "run_times": {"relaxation_and_ground_state": ["The learned potential PET-MAD, first guess at the structure, which DFT may not use (28 atoms): 30 s on 4 vCPUs (AMD EPYC).", "r²SCAN+rVV10 single point (28 atoms, 24 k-points, spin-polarised): 7 s on 16 vCPUs (AMD EPYC).", "r²SCAN+rVV10 relaxation, 2 runs (28 atoms): 13 s (120 k-points, 2 steps) and 18 s (24 k-points, 14 steps) on 16 vCPUs (AMD EPYC).", "r²SCAN+rVV10 single point with band energies, 2 runs (28 atoms, 24 k-points): 9 s (bands at 58 k-points) and 10 s (bands at 77 k-points) on 16 vCPUs (AMD EPYC).", "Together these used 17 vCPU-minutes."]}}